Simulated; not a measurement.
{"formula": "InGaTe", "space_group": "P3m1", "property": "orbital make-up of the electronic states", "method": {"name": "r²SCAN+rVV10, with Löwdin's projections of the states", "program": "our DFT code", "known_error": "In our tests on 61 crystals, our DFT code and VASP agreed within 0.05 eV on a centre and 1 point on a share nine times in ten, but another choice of orbitals often changes a share by 10 to 60% of itself, and typically moves a centre by 0.1 eV, or by 0.3 for an early metal's d and 0.7 for a metal's p."}, "notes": ["Our DFT code projects the states on free atoms' orbitals, made orthogonal by Löwdin's method, and our own script averages over energy, so counts and shares are approximate.", "A shell's centre is the mean energy of the middle 80% of its filled states, over all its element's atoms, and its marks are the means around their 10% and 90% points. Its count includes its share of the bonds, so a formally empty shell has one too.", "Energies are from the Fermi level, and states are counted down to −17 eV. A shell may have gaps between its marks, so its centre is a mean and needn't be a level. Weight in a distant band can pull a mark far out, and the centre too.", "Densities of states are of both spins, and are converged to about 5%, except beside narrow peaks and in dips. Those at the Fermi level are averaged over about 0.1 eV, so beside a steep edge they take in its tail.", "The rest of the states lies in shells that aren't named, such as most elements' outer s, or in no orbital, as between the atoms.", "These states are calculated without spin–orbit coupling, which would split In 5p and Te 5p."], "values": {"filled_shells": {"In 5s": {"electrons_per_atom": 1.4, "centre_eV": -4.86, "lower_mark_eV": -8.1, "upper_mark_eV": -1.2}, "In 5p": {"electrons_per_atom": 1.5, "centre_eV": null, "lower_mark_eV": null, "upper_mark_eV": -0.8}, "Ga 4s": {"electrons_per_atom": 1.4, "centre_eV": -5.77, "lower_mark_eV": -9.0, "upper_mark_eV": -1.3}, "Ga 4p": {"electrons_per_atom": 1.8, "centre_eV": null, "lower_mark_eV": null, "upper_mark_eV": -1.1}, "Te 5s": {"electrons_per_atom": 1.7, "centre_eV": -11.73, "lower_mark_eV": -12.8, "upper_mark_eV": -6.9}, "Te 5p": {"electrons_per_atom": 4.2, "centre_eV": -3.44, "lower_mark_eV": -6.7, "upper_mark_eV": -1.4}}, "states_at_the_fermi_level_per_eV_per_atom": 0.29, "mean_states_per_eV_per_atom_in_ranges_from_the_fermi_level": {"−1.5 to 0 eV": 0.29, "−0.3 to 0 eV": 0.28, "0 to 0.3 eV": 0.31, "0 to 1.5 eV": 0.44}, "shares_at_the_fermi_level_percent": {"In 5p": 31, "Ga 4p": 24, "Te 5p": 16, "Ga 4s": 12, "In 5s": 10, "Te 5s": 4, "the rest": 3}, "states_at_the_fermi_level_per_eV_per_atom_of_its_element": {"In 5s": 0.088, "In 5p": 0.27, "Ga 4s": 0.11, "Ga 4p": 0.21, "Te 5s": 0.038, "Te 5p": 0.14}}, "structure": {"cell": {"a": 4.194, "c": 5.274}, "sites": [["In", "1a", 0, 0, 0], ["Ga", "1b", "1/3", "2/3", 0.3225], ["Te", "1c", "2/3", "1/3", 0.625]], "relaxed_in": "r²SCAN+rVV10", "starting_structure": "a calculated one from the Alexandria database"}, "ground_state": {"method": "r²SCAN+rVV10", "program": "our DFT code", "energy_above_hull_meV_per_atom": 109, "magnetic_order": "none"}, "notes_on_the_results": {"notes": ["Part of In 5p lies far down, among the s bands, which pull its lower mark down to −11.0 eV, and can pull its centre too, which comes out at −4.40 eV, so neither is given as a value.", "Part of Ga 4p lies far down, among the s bands, which pull its lower mark down to −10.8 eV, and can pull its centre too, which comes out at −4.18 eV, so neither is given as a value.", "Within 1.5 eV of the Fermi level the density of states, per eV and atom and averaged over about 0.1 eV, is highest (0.52) at +0.70 eV. Within 1.5 eV of the Fermi level it is lowest (0.23) at −0.40 eV."]}, "run_times": {"this_property": ["Our DFT code, r²SCAN+rVV10 single point with density of states (3 atoms, 700 k-points, 4,212-point k-mesh for the density of states): 31 s on 4 vCPUs (AMD EPYC)."]}}